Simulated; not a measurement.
{"formula": "CoHPO3·H2O", "space_group": "Pca2_1", "property": "refractive index and optical absorption", "method": {"name": "r²SCAN+U+rVV10 by independent particles, moved to HSE06's gap, without excitons, local fields, phonons or spin–orbit coupling", "program": "dft", "known_error": "We have no test on magnets, and in our tests on 54 other crystals with direct gaps over 1.2 eV, it missed the refractive index measured below the gap by 3% on average."}, "notes": ["In a magnet one shift for all transitions is crude, and those within an ion's own shell, which colour many such crystals, are missing. Local fields would lower the index and the absorption most for light polarised perpendicular to its layers. In our tests on four layered semiconductors, that index less the one within the layers was 0.2 to 0.6 too high, so a large birefringence may be half the real one, and a small one many times too small or of the wrong sign.", "The onsets share the error of HSE06's gap. In our tests on 44 magnetic insulators of 3d metals, HSE06 missed the measured gap, mostly an edge of absorption, by 0.7 eV on average, and was usually too wide.", "Coordinates of k are in the reciprocal axes of the conventional cell.", "The remaining notes are on the crystal's structure and ground state.", "In our tests on oxides, the gap in r²SCAN with a U missed measured ones by 0.5 eV on average, and was about as often too wide as too narrow.", "r²SCAN+U+rVV10 can choose the wrong magnetic order, or give one to a crystal that really has none."], "caution": "The crystal's structure or ground state is in some doubt; see the notes after the results.", "structure": {"cell": {"a": 8.97, "b": 7.781, "c": 10.087}, "sites": [["Co", "4a", 0.0944, 0.1257, 0], ["Co", "4a", 0.0925, 0.1315, 0.3557], ["H", "4a", 0.0139, 0.7323, 0.1783], ["H", "4a", 0.044, 0.5827, 0.5163], ["H", "4a", 0.0641, 0.4011, 0.2109], ["H", "4a", 0.1307, 0.4686, 0.0059], ["H", "4a", 0.1368, 0.4576, 0.3493], ["H", "4a", 0.2207, 0.742, 0.7594], ["P", "4a", 0.0918, 0.1359, 0.6772], ["P", "4a", 0.2471, 0.7664, 0.8953], ["O", "4a", 0.0068, 0.9625, 0.6757], ["O", "4a", 0.0573, 0.387, 0.0457], ["O", "4a", 0.0596, 0.3857, 0.308], ["O", "4a", 0.1105, 0.8747, 0.4048], ["O", "4a", 0.1126, 0.8646, 0.9511], ["O", "4a", 0.1858, 0.1568, 0.8031], ["O", "4a", 0.1861, 0.1644, 0.5524], ["O", "4a", 0.23, 0.5909, 0.4589]], "relaxed_in": "r²SCAN+U+rVV10 (U = 2.3 eV on Co)", "starting_structure": "a measured one from the Crystallography Open Database"}, "values": {"refractive_index_at_long_wavelengths": 1.64, "electronic_permittivity": 2.7, "refractive_index_at_589_nm": 1.66, "refractive_index_at_589_nm_by_polarisation": {"along a": 1.67, "along b": 1.65, "along c": 1.66}, "birefringence_at_long_wavelengths": 0.023, "birefringence_at_589_nm": 0.024, "abbe_number": 58, "onset_of_direct_absorption_at_1_per_μm_eV": 4.67, "onset_above_band_gap_eV": 0.08, "onset_of_direct_absorption_at_10_per_μm_eV": 7.22, "direct_absorption_at_589_nm_per_μm": 0, "efficiency_of_an_ideal_solar_cell_0.5_μm_thick_by_direct_absorption_percent": 0.0}, "ground_state": {"method": "r²SCAN+U+rVV10", "program": "dft", "energy_above_hull_meV_per_atom": 11, "magnetic_order": "antiferromagnetic"}, "notes_on_the_results": {"notes": ["Every transition is moved up by 1.11 eV, which makes the least direct gap 4.65 eV, as in HSE06. The band gap in HSE06 is 4.59 eV, and without phonons nothing is absorbed between the two.", "The transition across r²SCAN+U+rVV10's least direct gap, at a point near k = (0.33, 0.5, 0.5), is forbidden or nearly so: its Kane energy 2|p|²/m is under 0.01 eV. No transition at that point up to 3.0 eV higher has a mean Kane energy of 1 eV.", "Some polarisation reaches 1 per μm at 4.65 eV, and each has done so by 5.34 eV. But they don't all reach it at once until 5.85 eV. By axis, it is first reached at 4.65 eV along a, 5.33 eV along b and 4.67 eV along c.", "The remaining notes are on the crystal's structure and ground state.", "The lowest calculated mixture of competing phases rests on the fitted energy of Co, with which that metal's compounds are usually off by 0.1 eV for each of its atoms, and seldom by over 0.3. Alloys and other metal-rich compounds of Co are left out in r²SCAN+U+rVV10, and one of them might lower the mixture."]}, "run_times": {"this_property": ["HSE06 single point with band energies (72 atoms, 8 k-points, bands at 7 k-points, spin-polarised): 2.6 min on 32 vCPUs (AMD EPYC).", "r²SCAN+U+rVV10 single point with independent-particle optics (72 atoms, 72 k-points, 36-point k-mesh for the optics, 408 bands, k·p interpolation between the k-points, spin-polarised): 6.0 min on 16 vCPUs (AMD EPYC).", "r²SCAN+U+rVV10 single point with independent-particle optics (72 atoms, 72 k-points, 1 k-point for the optics, 148 empty bands, spin-polarised): 15 min on 16 vCPUs (AMD EPYC).", "Together these used 7.0 vCPU-hours."]}}